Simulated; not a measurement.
{"material": "amorphous Hf₀.₆La₀.₄O₁.₈ on monolayer MoTe₂", "family": "amorphous insulators on monolayer channels", "design": {"channel": "MoTe2", "host": "Hf", "guest": "La", "share": 0.4, "nitrogen": 0}, "what": "one periodic stack of amorphous Hf₀.₆La₀.₄O₁.₈ and monolayer MoTe₂, with two interfaces", "formula": "Hf27La18Mo12H8O85Te24", "method": "A stack is periodic, with one perfect trigonal prismatic sheet of 12 formula units between the two faces of a film of the insulator. The film was melted and quenched alone by the learned potential PET-MAD, with every mass set to 25 u, and four hydrogens on each face, which extra anions balance (two H₂O in an oxide). Restraints kept it within 21 Å, the anions apart, and each hydrogen on an anion near its face. That potential, with D3's dispersion, laid the sheet on the film and set the stack's height. Then r²SCAN+rVV10 relaxed its atoms for up to about eight steps at Γ, and r²SCAN at one other k-point lined up the sheet and the film's middle by the potentials at their atoms. The insulator's edges are medians over 6 cells of the glass alone, which PET-MAD quenched and r²SCAN relaxed. They are from PBE0 with 1/ε∞ of exact exchange, in one snapshot of PET-MAD's zero-point and 300 K vibrations. The sheet is cut from the 2H crystal, as r²SCAN+rVV10 relaxes that. Its edges are the free sheet's in HSE06, each moved as spin–orbit coupling moves r²SCAN's. The code is our DFT code, but for the crystal, the spin–orbit shifts and the glass's ε∞, which are VASP's.", "check_against_measurements": {"summary": "This method failed its check, against 20 barriers for holes by photoemission on MoS₂ and WS₂ of one or more layers. A change of insulator was 1.31 eV off (root mean square), where 0.5 was allowed and predicting no change gives 1.28. The values were 1.0 eV off, and the worst, one each of TiO₂ and ZnO, 2.5 eV. Three changes of channel on silica were 0.95 eV off, against 0.57. Six conduction edges by internal photoemission were from 0.4 eV too low to 1.4 eV too high. These figures are from before hydrogen was tethered to the anions in the melt. The channel's gap, which the barrier for electrons subtracts, is unchecked, as are the density, the permittivity and the bonds.", "properties": {}}, "caveats": ["The barriers rest on the dipoles of the film's faces, which the potential and the assumed amount of hydrogen set, and the standard errors leave that out. The potential feels no long-range field, and nothing keeps a film unpolarised. So a stack's barriers are for the film's middle, between faces whose own can differ by 2 eV. An insulator that is grown on a sheet may meet it quite differently, and its screening of the sheet's gap isn't included.", "A stack has a gap if r²SCAN gives it over 0.3 eV at its one k-point. The others are averaged in, and the mean is unsound if they are the majority.", "By our own rule, a cell is partly crystallised if its cations' strongest Bragg peak is over half a perfect crystal's. Glassy ones have 0.15 to 0.4 of it, and some lie between.", "The hybrid's gaps of these glasses can miss those of real films by about 2 eV either way. Silica's is 9.9 eV against a measured 8.9 (Afanas'ev and Stesmans, 2000).", "The quick quench leaves defects in some films, such as molecules of water, or silicon with under four anions."], "this_stack": {"electron_barrier_ev": 2.943, "hole_barrier_ev": 1.52, "r2scan_gap_at_one_k_point_ev": 1.477}, "mean_of_all_stacks": {"electron_barrier_ev": 2.554, "hole_barrier_ev": 1.907, "percent_with_a_gap": 100.0}, "partly_crystallised": false, "strongest_bragg_peak_of_the_cations": 0.216, "closest_pair_across_without_hydrogen": {"atoms": "Te–O", "angstrom": 3.11}, "hydrogens_on_no_anion": 0, "oxygens_with_two_or_more_hydrogens": 0, "quench_ps": 15.0, "structure_from_learned_potential": {"lattice_angstrom": [[12.271, 0.0, 0.0], [-6.135, 10.627, 0.0], [0.0, 0.0, 24.032]], "sites_fractional": [["Mo", 0.143, 0.6582, 0.0877], ["Te", 0.8101, 0.3249, 0.0155], ["Te", 0.8078, 0.3213, 0.1646], ["Mo", 0.3076, 0.989, 0.087], ["Te", 0.9728, 0.6539, 0.0137], ["Te", 0.9778, 0.6589, 0.1631], ["Mo", 0.1415, 0.1567, 0.0878], ["Te", 0.8096, 0.8219, 0.0112], ["Te", 0.8094, 0.8239, 0.1622], ["Mo", 0.3091, 0.4902, 0.0876], ["Te", 0.9774, 0.1583, 0.0125], ["Te", 0.9737, 0.1543, 0.1622], ["Mo", 0.4741, 0.8243, 0.0851], ["Te", 0.1418, 0.4895, 0.0136], ["Te", 0.1431, 0.4914, 0.1625], ["Mo", 0.4739, 0.3224, 0.0896], ["Te", 0.1406, 0.99, 0.0127], ["Te", 0.1421, 0.9894, 0.1621], ["Mo", 0.6432, 0.6594, 0.0874], ["Te", 0.3091, 0.3228, 0.0135], ["Te", 0.3067, 0.3233, 0.1626], ["Mo", 0.8113, 0.989, 0.0861], ["Te", 0.4748, 0.6554, 0.0119], ["Te", 0.4764, 0.6614, 0.1595], ["Mo", 0.6422, 0.1578, 0.0886], ["Te", 0.3064, 0.8231, 0.0107], ["Te", 0.3107, 0.8251, 0.162], ["Mo", 0.8091, 0.4896, 0.0906], ["Te", 0.475, 0.1575, 0.0144], ["Te", 0.4727, 0.1533, 0.1627], ["Mo", 0.9745, 0.8228, 0.0876], ["Te", 0.6415, 0.4895, 0.0167], ["Te", 0.6411, 0.4925, 0.1635], ["Mo", 0.9756, 0.3228, 0.0889], ["Te", 0.6443, 0.9927, 0.0122], ["Te", 0.6433, 0.9873, 0.1587], ["O", 0.4673, 0.9977, 0.7486], ["O", 0.9534, 0.9567, 0.6058], ["La", 0.2722, 0.5837, 0.322], ["Hf", 0.7677, 0.0289, 0.4237], ["La", 0.23, 0.5073, 0.4686], ["Hf", 0.6502, 0.2113, 0.3197], ["La", 0.5355, 0.4534, 0.6799], ["La", 0.9435, 0.9536, 0.7963], ["O", 0.2317, 0.136, 0.6143], ["O", 0.5817, 0.0393, 0.2813], ["O", 0.8292, 0.9389, 0.3724], ["Hf", 0.5591, 0.1629, 0.7043], ["Hf", 0.0287, 0.7297, 0.7402], ["O", 0.5311, 0.564, 0.76], ["Hf", 0.956, 0.8924, 0.4042], ["O", 0.4934, 0.1305, 0.3614], ["Hf", 0.1315, 0.2596, 0.7867], ["O", 0.9824, 0.7717, 0.5744], ["O", 0.919, 0.3799, 0.6741], ["La", 0.8129, 0.5546, 0.382], ["O", 0.474, 0.7104, 0.6528], ["O", 0.3136, 0.3687, 0.8208], ["O", 0.4336, 0.5313, 0.2859], ["O", 0.7959, 0.0079, 0.7648], ["O", 0.785, 0.4012, 0.4583], ["La", 0.4582, 0.3534, 0.2952], ["O", 0.1455, 0.3591, 0.5546], ["La", 0.3838, 0.9428, 0.8316], ["O", 0.0067, 0.5487, 0.5864], ["Hf", 0.6371, 0.3745, 0.5172], ["O", 0.4353, 0.2377, 0.7291], ["La", 0.6452, 0.3466, 0.899], ["O", 0.1544, 0.7858, 0.6709], ["O", 0.3342, 0.3801, 0.4874], ["O", 0.2293, 0.4502, 0.7498], ["La", 0.2102, 0.0542, 0.7061], ["O", 0.515, 0.2979, 0.4543], ["O", 0.5041, 0.081, 0.5301], ["Hf", 0.089, 0.9819, 0.5517], ["O", 0.4998, 0.3, 0.5766], ["O", 0.6976, 0.6631, 0.6729], ["O", 0.7443, 0.9315, 0.6544], ["Hf", 0.4791, 0.443, 0.4332], ["O", 0.6452, 0.1214, 0.6419], ["O", 0.6216, 0.9409, 0.5482], ["O", 0.395, 0.0526, 0.6547], ["Hf", 0.3811, 0.1068, 0.5782], ["O", 0.9744, 0.8585, 0.71], ["O", 0.8005, 0.372, 0.3486], ["La", 0.4174, 0.8387, 0.5062], ["O", 0.984, 0.2118, 0.4216], ["O", 0.2822, 0.6856, 0.4084], ["O", 0.5246, 0.5969, 0.8631], ["O", 0.3654, 0.4308, 0.6171], ["Hf", 0.4023, 0.2624, 0.813], ["O", 0.678, 0.3679, 0.6809], ["O", 0.1983, 0.746, 0.3263], ["O", 0.9411, 0.6544, 0.4632], ["O", 0.8984, 0.6214, 0.6691], ["O", 0.2049, 0.5736, 0.6554], ["Hf", 0.6883, 0.6001, 0.8223], ["Hf", 0.138, 0.7404, 0.5901], ["La", 0.3644, 0.8187, 0.6878], ["O", 0.32, 0.7824, 0.5918], ["O", 0.4452, 0.3315, 0.8974], ["O", 0.795, 0.538, 0.5538], ["La", 0.8001, 0.1449, 0.8334], ["Hf", 0.8347, 0.4542, 0.6292], ["O", 0.7618, 0.1557, 0.3698], ["O", 0.4517, 0.1431, 0.8475], ["O", 0.1161, 0.0635, 0.3958], ["O", 0.1734, 0.8687, 0.78], ["Hf", 0.8202, 0.6961, 0.5063], ["Hf", 0.8762, 0.3217, 0.4149], ["O", 0.8566, 0.142, 0.5828], ["O", 0.2947, 0.6098, 0.8636], ["O", 0.381, 0.6399, 0.5299], ["O", 0.6054, 0.3109, 0.2709], ["O", 0.2213, 0.9252, 0.5621], ["O", 0.0104, 0.7775, 0.3706], ["O", 0.8617, 0.6359, 0.7856], ["O", 0.7518, 0.7594, 0.5659], ["O", 0.7837, 0.7295, 0.425], ["O", 0.4647, 0.7599, 0.3144], ["O", 0.2847, 0.8979, 0.4294], ["O", 0.8491, 0.0078, 0.4936], ["La", 0.6064, 0.7238, 0.3635], ["La", 0.8514, 0.1434, 0.6887], ["Hf", 0.0893, 0.4678, 0.7159], ["O", 0.7521, 0.3209, 0.5644], ["O", 0.5955, 0.4966, 0.3612], ["O", 0.6125, 0.4044, 0.8043], ["O", 0.9999, 0.1453, 0.8416], ["Hf", 0.1409, 0.2355, 0.3744], ["Hf", 0.1306, 0.7199, 0.4158], ["O", 0.0867, 0.142, 0.5264], ["Hf", 0.8682, 0.7671, 0.6414], ["Hf", 0.9513, 0.5202, 0.507], ["O", 0.7807, 0.1752, 0.4791], ["O", 0.7983, 0.3269, 0.8547], ["La", 0.6334, 0.7908, 0.7275], ["Hf", 0.3434, 0.5827, 0.6085], ["O", 0.7127, 0.1981, 0.7509], ["La", 0.4305, 0.9038, 0.3563], ["O", 0.1429, 0.6697, 0.5006], ["O", 0.4248, 0.731, 0.7662], ["O", 0.3351, 0.2947, 0.3782], ["O", 0.7304, 0.556, 0.8937], ["Hf", 0.9718, 0.211, 0.5153], ["La", 0.3316, 0.1107, 0.4268], ["Hf", 0.6789, 0.1283, 0.5596], ["O", 0.0507, 0.5785, 0.758], ["O", 0.4483, 0.5848, 0.4135], ["O", 0.9848, 0.885, 0.4847], ["Hf", 0.777, 0.9338, 0.5738], ["O", 0.6379, 0.5316, 0.4848], ["O", 0.2192, 0.1359, 0.7955], ["O", 0.9879, 0.3039, 0.7642], ["O", 0.1914, 0.4164, 0.3784], ["O", 0.0656, 0.1404, 0.723], ["O", 0.5868, 0.9886, 0.8683], ["O", 0.5865, 0.8968, 0.4187], ["O", 0.7531, 0.7844, 0.8087], ["O", 0.9931, 0.3846, 0.4888], ["O", 0.1361, 0.2276, 0.2928], ["Hf", 0.3789, 0.5628, 0.8028], ["La", 0.8153, 0.4198, 0.7712], ["Hf", 0.2608, 0.2857, 0.5582], ["O", 0.2798, 0.1324, 0.5147], ["O", 0.0117, 0.5237, 0.4048], ["H", 0.4609, 0.5839, 0.2531], ["H", 0.0765, 0.1816, 0.2639], ["H", 0.6239, 0.0017, 0.2627], ["H", 0.1474, 0.7686, 0.304], ["H", 0.5848, 0.9181, 0.8869], ["H", 0.2536, 0.5597, 0.8958], ["H", 0.4422, 0.4087, 0.8969], ["H", 0.5291, 0.6323, 0.8991]]}, "structure_after_r2scan": {"lattice_angstrom": [[12.271, 0.0, 0.0], [-6.135, 10.627, 0.0], [0.0, 0.0, 24.032]], "sites_fractional": [["Mo", 0.1066, 0.634, 0.0876], ["Te", 0.7751, 0.2969, 0.0157], ["Te", 0.7749, 0.2959, 0.1653], ["Mo", 0.2752, 0.9634, 0.0869], ["Te", 0.938, 0.6282, 0.0121], ["Te", 0.9422, 0.6328, 0.1643], ["Mo", 0.107, 0.1339, 0.0877], ["Te", 0.7748, 0.798, 0.0099], ["Te", 0.774, 0.7986, 0.1629], ["Mo", 0.2769, 0.4636, 0.0874], ["Te", 0.9419, 0.1326, 0.0118], ["Te", 0.9391, 0.1285, 0.163], ["Mo", 0.4358, 0.7963, 0.0846], ["Te", 0.1071, 0.4639, 0.0142], ["Te", 0.1095, 0.4661, 0.1619], ["Mo", 0.4348, 0.2927, 0.0896], ["Te", 0.1055, 0.9639, 0.0135], ["Te", 0.1064, 0.9634, 0.1608], ["Mo", 0.6083, 0.6386, 0.0867], ["Te", 0.2743, 0.2966, 0.0119], ["Te", 0.2716, 0.2973, 0.1639], ["Mo", 0.7776, 0.9636, 0.0864], ["Te", 0.4395, 0.6308, 0.0107], ["Te", 0.4402, 0.6362, 0.1598], ["Mo", 0.6067, 0.1328, 0.0895], ["Te", 0.27, 0.7973, 0.0102], ["Te", 0.2749, 0.7985, 0.1622], ["Mo", 0.7781, 0.4646, 0.0903], ["Te", 0.4414, 0.1323, 0.0132], ["Te", 0.4375, 0.127, 0.1643], ["Mo", 0.936, 0.7931, 0.0873], ["Te", 0.6055, 0.4638, 0.0182], ["Te", 0.6068, 0.4689, 0.1611], ["Mo", 0.9398, 0.295, 0.0889], ["Te", 0.6084, 0.967, 0.013], ["Te", 0.606, 0.9594, 0.1592], ["O", 0.4868, 0.0058, 0.7456], ["O", 0.9647, 0.9654, 0.6063], ["La", 0.2784, 0.5839, 0.3234], ["Hf", 0.7816, 0.0403, 0.4234], ["La", 0.245, 0.517, 0.4698], ["Hf", 0.6587, 0.2164, 0.3187], ["La", 0.5436, 0.4663, 0.6819], ["La", 0.9523, 0.9634, 0.7968], ["O", 0.2439, 0.1456, 0.6138], ["O", 0.6053, 0.047, 0.2806], ["O", 0.8413, 0.9481, 0.372], ["Hf", 0.5708, 0.1723, 0.7025], ["Hf", 0.0378, 0.7371, 0.7406], ["O", 0.5423, 0.5809, 0.7618], ["Hf", 0.9672, 0.9, 0.4044], ["O", 0.4984, 0.1347, 0.3577], ["Hf", 0.1433, 0.2689, 0.7858], ["O", 0.9914, 0.7794, 0.5744], ["O", 0.9267, 0.3892, 0.6739], ["La", 0.8213, 0.5629, 0.3828], ["O", 0.4776, 0.7187, 0.6582], ["O", 0.3288, 0.3757, 0.8168], ["O", 0.4135, 0.5117, 0.2761], ["O", 0.8081, 0.0182, 0.7646], ["O", 0.7961, 0.4099, 0.4576], ["La", 0.4672, 0.3561, 0.2954], ["O", 0.1566, 0.3684, 0.5535], ["La", 0.4046, 0.9454, 0.829], ["O", 0.014, 0.5574, 0.5867], ["Hf", 0.6472, 0.3829, 0.5162], ["O", 0.4442, 0.2423, 0.7294], ["La", 0.6482, 0.3528, 0.8981], ["O", 0.1569, 0.7913, 0.6689], ["O", 0.3468, 0.3878, 0.4876], ["O", 0.2375, 0.4617, 0.7518], ["La", 0.2193, 0.0609, 0.7046], ["O", 0.5267, 0.3053, 0.4526], ["O", 0.516, 0.0919, 0.5292], ["Hf", 0.0995, 0.9908, 0.5515], ["O", 0.5097, 0.3098, 0.5756], ["O", 0.7081, 0.6756, 0.6743], ["O", 0.7539, 0.9399, 0.6541], ["Hf", 0.488, 0.4484, 0.432], ["O", 0.6586, 0.1355, 0.64], ["O", 0.633, 0.9508, 0.5477], ["O", 0.4042, 0.0592, 0.654], ["Hf", 0.3921, 0.1161, 0.5775], ["O", 0.9873, 0.869, 0.7112], ["O", 0.8045, 0.379, 0.348], ["La", 0.4268, 0.8497, 0.5072], ["O", 0.9917, 0.2136, 0.4223], ["O", 0.2941, 0.6933, 0.4079], ["O", 0.5314, 0.6061, 0.865], ["O", 0.3761, 0.444, 0.6173], ["Hf", 0.4079, 0.2618, 0.8126], ["O", 0.6846, 0.3774, 0.6805], ["O", 0.2089, 0.7525, 0.3256], ["O", 0.9516, 0.6611, 0.4641], ["O", 0.9048, 0.6285, 0.6709], ["O", 0.2099, 0.5782, 0.6558], ["Hf", 0.6961, 0.6114, 0.8245], ["Hf", 0.1469, 0.7482, 0.5883], ["La", 0.3626, 0.8245, 0.6909], ["O", 0.3273, 0.7848, 0.5933], ["O", 0.4404, 0.3266, 0.8985], ["O", 0.8022, 0.5465, 0.5544], ["La", 0.8148, 0.1604, 0.8319], ["Hf", 0.842, 0.4626, 0.6292], ["O", 0.7749, 0.1658, 0.3689], ["O", 0.467, 0.1498, 0.8475], ["O", 0.128, 0.0693, 0.3957], ["O", 0.1965, 0.8699, 0.7758], ["Hf", 0.8321, 0.7049, 0.5072], ["Hf", 0.8866, 0.332, 0.4136], ["O", 0.8677, 0.1504, 0.5818], ["O", 0.2912, 0.5916, 0.869], ["O", 0.3971, 0.6529, 0.5307], ["O", 0.6096, 0.3073, 0.266], ["O", 0.2333, 0.9334, 0.561], ["O", 0.0203, 0.784, 0.3708], ["O", 0.8718, 0.6497, 0.7881], ["O", 0.763, 0.7684, 0.5662], ["O", 0.7953, 0.7394, 0.4254], ["O", 0.4765, 0.7582, 0.3136], ["O", 0.2972, 0.9046, 0.4285], ["O", 0.8594, 0.0149, 0.493], ["La", 0.621, 0.7372, 0.3692], ["La", 0.8631, 0.1534, 0.6878], ["Hf", 0.0957, 0.4743, 0.7163], ["O", 0.7661, 0.3324, 0.5626], ["O", 0.6041, 0.5066, 0.3584], ["O", 0.6194, 0.4159, 0.8053], ["O", 0.0132, 0.1571, 0.8417], ["Hf", 0.1463, 0.2387, 0.3757], ["Hf", 0.1403, 0.726, 0.4152], ["O", 0.0979, 0.1508, 0.527], ["Hf", 0.8784, 0.7768, 0.6424], ["Hf", 0.9603, 0.5252, 0.5077], ["O", 0.7924, 0.1849, 0.4783], ["O", 0.804, 0.3378, 0.8551], ["La", 0.6414, 0.8045, 0.7295], ["Hf", 0.3536, 0.5972, 0.6096], ["O", 0.7236, 0.2096, 0.75], ["La", 0.44, 0.9058, 0.3548], ["O", 0.1532, 0.6759, 0.5003], ["O", 0.4302, 0.7446, 0.7741], ["O", 0.3433, 0.3006, 0.3776], ["O", 0.7304, 0.5635, 0.8972], ["Hf", 0.9842, 0.2204, 0.5148], ["La", 0.3422, 0.1162, 0.4265], ["Hf", 0.6912, 0.1384, 0.5581], ["O", 0.0556, 0.5843, 0.7578], ["O", 0.4541, 0.5883, 0.4128], ["O", 0.9966, 0.8934, 0.4846], ["Hf", 0.788, 0.9429, 0.5738], ["O", 0.6501, 0.5394, 0.4819], ["O", 0.2251, 0.1373, 0.7957], ["O", 0.9967, 0.3103, 0.7641], ["O", 0.196, 0.4188, 0.3803], ["O", 0.0776, 0.1529, 0.7216], ["O", 0.6088, 0.9853, 0.8648], ["O", 0.5982, 0.9062, 0.4172], ["O", 0.7603, 0.7959, 0.8119], ["O", 0.0053, 0.3937, 0.4868], ["O", 0.119, 0.2242, 0.2949], ["Hf", 0.3869, 0.5717, 0.8045], ["La", 0.8211, 0.431, 0.7703], ["Hf", 0.273, 0.2962, 0.5587], ["O", 0.2906, 0.1406, 0.5143], ["O", 0.0211, 0.5324, 0.4017], ["H", 0.4716, 0.5956, 0.2626], ["H", 0.0525, 0.1564, 0.2742], ["H", 0.662, 0.015, 0.2747], ["H", 0.1555, 0.7739, 0.3044], ["H", 0.6115, 0.9076, 0.8654], ["H", 0.2493, 0.5334, 0.8989], ["H", 0.4323, 0.4009, 0.8968], ["H", 0.5296, 0.6285, 0.9031]]}, "definitions": "The barrier for holes is the channel's valence edge less the insulator's, and that for electrons is the insulator's conduction edge less the channel's. By our own rule, the glass's valence edge passes over one filled level for every 20 anions, which in oxides usually puts it 0.2 to 0.7 eV under the highest, and with nitrogen can put it further. Its conduction edge passes over up to as many empty levels that are spread over fewer than ten atoms.", "run_times": ["r²SCAN and HSE06 on the channel in our DFT code, 2 runs (3 to 12 atoms): 17 to 235 s each on 16 vCPUs (AMD EPYC, Intel Xeon).", "melt, quench and vibrations of the glass with PET-MAD, 6 runs (98 atoms): 1,473 to 1,861 s each on 4 vCPUs (AMD EPYC).", "r²SCAN relaxation of the glass in our DFT code, 6 runs (98 atoms): 194 to 507 s each on 16 vCPUs (AMD EPYC, Intel Xeon).", "levels of the glass in our DFT code, once with HSE06 and twice with dielectric-dependent PBE0, 6 runs (98 atoms): 481 to 1,260 s each on 16 vCPUs (AMD EPYC, Intel Xeon).", "melt and quench of the film with PET-MAD, 16 runs (138 atoms): 2,335 to 3,879 s each on 4 vCPUs (AMD EPYC).", "relaxation of the sheet on the film with PET-MAD and D3, 16 runs (174 atoms): 405 to 807 s each on 4 vCPUs (AMD EPYC).", "r²SCAN+rVV10 relaxation of the stack in our DFT code, 16 runs (174 atoms): 125 to 255 s each on 16 vCPUs (AMD EPYC, Intel Xeon)."]}